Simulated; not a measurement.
{"formula": "Ag3NiBr8", "space_group": "C2/m", "property": "relaxed structure and formation energy", "method": {"name": "r²SCAN+U+rVV10 (U = 2.4 eV on Ni)", "program": "dft", "known_error": "On oxides and halides with a U in our tests, it missed measured formation enthalpies by 0.03 eV per atom and volumes by 2% on average. Its competing phases and elements may have used any of our builds. Put on one zero, their energies agreed within 0.13 meV per atom in nine of ten, but about one magnetic run in fifty ended in another state."}, "notes": ["A learned potential took the relaxation's first steps, and DFT finished it. No distortion of lower symmetry was looked for, except any that an order of spins or orbitals brings, so the crystal may be unstable against one.", "The hull is built from a list of measured and predicted phases of these elements, in the same method. Most of those were relaxed by a learned potential and then loosely by DFT, which in a few left the potential's cell as it was.", "The energies of the metals with a U, and of O₂, F₂ and Cl₂, each have a shift that is fitted to measured formation enthalpies.", "The states at the Fermi level are averaged over about 0.1 eV.", "A label such as Ag1 counts that element's sites, in the structure's order.", "The formation energy is relative to fcc Ag, Ni's fitted energy and solid Br₂.", "Our list of phases has no other structure of this formula, so none was compared.", "r²SCAN+U+rVV10 can choose the wrong magnetic order, or give one to a crystal that really has none."], "caution": "Some of these results are doubtful; see the notes after them.", "structure": {"cell": {"a": 14.195, "b": 7.404, "c": 7.13, "beta": 122.38}, "sites": [["Ag", "2a", 0, 0, 0], ["Ag", "4e", 0.25, 0.25, 0], ["Ni", "2b", 0, 0.5, 0], ["Br", "4i", 0.2601, 0, 0.2651], ["Br", "4i", 0.2772, 0, 0.7656], ["Br", "8j", -0.0064, 0.2544, 0.7461]], "relaxed_in": "r²SCAN+U+rVV10 (U = 2.4 eV on Ni)", "before_relaxation": {"source": "a calculated one from the Alexandria database", "space_group": "C2/m", "cell": {"a": 15.127, "b": 7.532, "c": 7.232, "beta": 117.78}, "sites": [["Ag", "2a", 0, 0, 0], ["Ag", "4e", 0.25, 0.25, 0], ["Ni", "2b", 0, 0.5, 0], ["Br", "4i", 0.2408, 0, 0.2418], ["Br", "4i", 0.2948, 0, 0.7905], ["Br", "8j", 0.0007, 0.2748, 0.7631]]}}, "values": {"formation_energy_eV_per_atom": -0.374, "energy_above_hull_meV_per_atom": 25, "band_gap_eV": 0.0, "states_at_fermi_level_per_eV_per_atom": 0.48, "unenhanced_sommerfeld_coefficient_mJ_per_K2_per_mol_of_atoms": 1.12, "density_g_per_cm3": 5.36, "volume_Å3_per_atom": 26.37, "magnetic_order": "antiferromagnetic", "kind_of_order_is_decided_in_this_method": true, "net_moment_μB_per_formula_unit": 0.0, "dimensions_of_bonding": 2, "is_polar": false, "nearest_neighbours_Å": {"Ni–Br": 2.53, "Ag–Br": 2.58}, "neighbours": {"Ag1": "6 Br (4 at 2.58 and 2 at 3.12 Å) [AgBr₆ octahedron, uneven bonds, angles 86 to 94°]", "Ag2": "6 Br (2 at 2.59, 2 at 2.66 and 2 at 3.08 Å) [AgBr₆ octahedron, uneven bonds, angles 81 to 99°]", "Ni": "6 Br (4 at 2.53 and 2 at 2.67 Å) [NiBr₆ octahedron]", "Br1": "3 Ag (2 at 2.59 and 1 at 3.12 Å, the nearest two 91° apart)", "Br2": "2 Ag at 2.66 Å and 1 Ni at 2.67 Å", "Br3": "1 Ni at 2.53 Å and 2 Ag at 2.58 and 3.08 Å"}, "shortest_distances_of_other_pairs_Å": {"Ag–Ag": 3.7, "Ag–Ni": 3.7}, "lowest_mixture_of_other_formulas": [{"formula": "Ag3Br4", "space_group": "C2/m", "share_of_atoms": 0.583, "formation_energy_eV_per_atom": -0.397, "structure_is_by_analogy": true}, {"formula": "NiBr2", "space_group": "R-3m", "share_of_atoms": 0.25, "formation_energy_eV_per_atom": -0.666, "structure_is_from": "the Materials Project"}, {"formula": "Br2", "share_of_atoms": 0.167}], "energy_above_that_mixture_meV_per_atom": 25}, "notes_on_the_results": {"notes": ["Through its 6 Br, each Ag shares edges with 4 Ag and 2 Ni. Through its 6 Br, Ni shares edges with 6 Ag.", "The strongest bonds, judged by their lengths, form layers, and the shortest contact between those is Br–Br at 3.44 Å.", "Occupations of the d shells' natural orbitals, out of 1 for each spin, with U = 2.4 eV on Ni: Ni, majority 1.00 × 5 and minority 1.00 × 3, 0.22, 0.17.", "The electrons with a U may settle in several states, and this is the lowest that a search found in this cell.", "The crystal comes out as a metal with its U, which suits insulators: a U favours moments, and an order of charges or orbitals that would open a gap can be missed."]}, "run_times": {"relaxation_and_ground_state": ["The learned potential PET-OMat, first guess at the structure, which DFT may not use (12 atoms): 9 s on 4 vCPUs (AMD EPYC).", "r²SCAN+U+rVV10 single point, 2 runs (12 atoms, 30 k-points, spin-polarised): 14 to 16 s each on 4 vCPUs (Intel Xeon).", "r²SCAN+U+rVV10 single point, 23 runs (light settings): from 9 s (12 atoms, 120 k-points, spin-polarised) to 82 s (24 atoms, 60 k-points, spin-polarised) on 16 vCPUs, summing to 9.7 min.", "r²SCAN+U+rVV10 search for the lowest filling of the orbitals, 2 runs (spin-polarised, light settings): 72 s (24 atoms, 4 k-points) and 81 s (12 atoms, 8 k-points) on 4 vCPUs (Intel Xeon).", "r²SCAN+U+rVV10 relaxation, 5 runs (spin-polarised): from 20 s (12 atoms, 135 k-points, 5 steps) to 98 s (24 atoms, 144 k-points, 5 steps) on 16 vCPUs, summing to 5.2 min.", "r²SCAN+U+rVV10 single point with band energies (24 atoms, 144 k-points, bands at 140 k-points, spin-polarised): 3.7 min on 16 vCPUs (Intel Xeon).", "Together these used 5.1 vCPU-hours."]}}